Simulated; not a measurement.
{"formula": "CaB4O7", "space_group": "Pmn2_1", "property": "quasiparticle band gap", "method": {"name": "G₀W₀ from r²SCAN, without phonons or spin–orbit coupling", "program": "dft", "known_error": "In our tests on 11 crystals to which it gave over 7 eV, G₀W₀ from r²SCAN missed the measured band gap by 0.45 eV on average and by up to 0.9, and was too wide in all five oxides and too narrow in three of four fluorides."}, "notes": ["Excitons absorb light below this gap: by some tens of meV in a covalent semiconductor, by up to several tenths of an eV in an oxide, and by 1 to 4 eV where molecular ions or separate groups, such as NO₂⁻ or VO₄³⁻, hold them.", "The DFT code gives the quasiparticle levels, and our own scripts extrapolate them in plane waves and k-points and interpolate them onto a denser mesh of k-points.", "Coordinates of k are in the reciprocal axes of the conventional cell.", "The remaining notes are on the crystal's structure and ground state.", "A real form can lie above another if it is made at high pressure or temperature. DFT can also misrank two forms, as r²SCAN puts rutile above anatase, and hcp Co above bcc."], "caution": "The crystal's structure or ground state is in some doubt; see the notes after the results.", "structure": {"cell": {"a": 10.583, "b": 4.367, "c": 4.192}, "sites": [["Ca", "2a", 0, 0.1955, 0], ["B", "4b", 0.1206, 0.6731, 0.4933], ["B", "4b", 0.2493, 0.8218, 0.0164], ["O", "2a", 0, 0.7831, 0.6033], ["O", "4b", 0.1336, 0.7229, 0.1529], ["O", "4b", 0.1378, 0.3522, 0.5704], ["O", "4b", 0.2251, 0.8629, 0.6571]], "relaxed_in": "r²SCAN", "starting_structure": "a calculated one from the Materials Project"}, "values": {"band_gap_eV": 10.66, "gap_type": "indirect", "valence_top_at": "zone-boundary point k = (0.5, 0.5, 0.5)", "conduction_bottom_at": "Γ", "least_direct_gap_eV": 11.04, "least_direct_gap_at": "Γ", "numerical_error_eV": 0.1, "quasiparticle_weight_at_valence_top": 0.82, "quasiparticle_weight_at_conduction_bottom": 0.86, "gap_between_the_same_states_in_r²SCAN_eV": 7.11, "gap_between_the_same_states_with_bare_exchange_eV": 19.3}, "ground_state": {"method": "r²SCAN", "program": "dft", "energy_above_hull_meV_per_atom": 6, "band_gap_eV": 7.11, "magnetic_order": "none"}, "notes_on_the_results": {"notes": ["On 36 k-points, with the screening and the empty bands cut off at 100 eV, G₀W₀'s gap is an unconverged 10.32 eV. Extrapolating the mesh, from 12 and 36 points, changes that by −0.01 eV. Extrapolating the basis, by runs with harder PAW files and cutoffs of up to 260 eV on a coarser mesh, and by a remainder that is fitted to higher cutoffs in small cells, changes it by +0.35 eV. The numerical error is about ±0.10 eV, mostly from the basis.", "Leaving out phonons usually makes so wide a gap wider than the real one, but G₀W₀ itself can fall short here, and the two errors then partly cancel: against measured gaps with the phonons' narrowing removed, G₀W₀ from r²SCAN was 0.3 eV too narrow in MgO and 0.9 in LiF.", "The remaining notes are on the crystal's structure and ground state.", "The crystal lies 6 meV per atom above another structure of this formula, one from the Materials Project in space group P2_1/c."]}, "run_times": {"this_property": ["G₀W₀@r²SCAN quasiparticle energies with their ground state, 4 runs (24 atoms): from 21 s (4 k-points, 504 bands, 100 eV screening cutoff) to 44 s (4 k-points, 996 bands, 165 eV screening cutoff) on 4 vCPUs (AMD EPYC), summing to 2.1 min.", "G₀W₀@r²SCAN quasiparticle energies with their ground state, 2 runs (24 atoms): 43 s (4 k-points, 1,908 bands, 260 eV screening cutoff) and 45 s (36 k-points, 504 bands, 100 eV screening cutoff) on 16 vCPUs (AMD EPYC).", "r²SCAN single point with band energies (24 atoms, 60 k-points, bands at 15 k-points): 9 s on 4 vCPUs (AMD EPYC).", "Together these used 33 vCPU-minutes."]}}